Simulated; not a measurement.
{"formula": "C13H11N3O3S", "space_group": "C2", "property": "refractive index and optical absorption", "method": {"name": "r²SCAN+rVV10 by independent particles, moved to HSE06's gap, without excitons, local fields, phonons or spin–orbit coupling", "program": "dft", "known_error": "In our tests on three crystals of molecules or rare-gas atoms the refractive index was 6 to 9% too high, partly because their relaxed cells are denser than the measured ones."}, "notes": ["Local fields, which are strong in a molecule or a molecular ion, would lower the index most along its bonds, and can halve the birefringence, though they hardly changed a carbonate's.", "The onsets rest on HSE06's gap, which is too narrow in such crystals, and leave out excitons, which lower a real edge and so take back much of that error, or reverse it. In our two tests, that gap lay 0.3 and 0.4 eV above the measured edge of absorption."], "caution": "The crystal's structure or ground state is in some doubt; see the notes after the results.", "structure": {"cell": {"a": 11.273, "b": 6.94, "c": 15.697, "beta": 100.71}, "sites": [["C", "4c", 0.0081, 0, 0.2467], ["C", "4c", 0.0358, 0.818, 0.7212], ["C", "4c", 0.085, 0.0071, 0.3971], ["C", "4c", 0.1018, 0.6943, 0.7779], ["C", "4c", 0.1176, 0.4632, 0.1085], ["C", "4c", 0.144, 0.4237, 0.6825], ["C", "4c", 0.1549, 0.5121, 0.7646], ["C", "4c", 0.1631, 1.0034, 0.0213], ["C", "4c", 0.1789, 0.2673, 0.412], ["C", "4c", 0.2004, 0.2514, 0.6731], ["C", "4c", 0.223, 0.418, 0.8379], ["C", "4c", 0.2205, 0.7405, 0.1727], ["C", "4c", 0.231, 0.6604, 0.2548], ["H", "4c", 0.0441, 0.4599, 0.145], ["H", "4c", 0.0861, 0.4137, 0.0426], ["H", "4c", 0.0906, 0.4899, 0.6257], ["H", "4c", 0.1157, 0.745, 0.8445], ["H", "4c", 0.0872, 0.0149, 0.055], ["H", "4c", 0.154, 0.8742, 0.9813], ["H", "4c", 0.1689, 0.1297, 0.9814], ["H", "4c", 0.1903, 0.3696, 0.1407], ["H", "4c", 0.1911, 0.1853, 0.6096], ["H", "4c", 0.1878, 0.5243, 0.2631], ["H", "4c", 0.2325, 0.3866, 0.4425], ["O", "4c", 0.009, 0.0625, 0.8265], ["O", "4c", 0.1604, 0.6546, 0.1001], ["O", "4c", 0.2249, 0.4993, 0.9163], ["N", "4c", 0.0767, 0.0931, 0.3188], ["N", "4c", 0.1371, 0.263, 0.3277], ["N", "4c", 0.1495, 0.1121, 0.4584], ["S", "4c", 0.0095, 0.7902, 0.3924]], "relaxed_in": "r²SCAN+rVV10", "starting_structure": "a measured one from the Crystallography Open Database"}, "values": {"refractive_index_at_long_wavelengths": 1.94, "electronic_permittivity": 3.76, "refractive_index_at_589_nm": 2.17, "refractive_index_at_589_nm_by_polarisation": {"at 30° from a": 1.8, "at 40° from c": 2.19, "along b": 2.46}, "birefringence_at_long_wavelengths": 0.399, "birefringence_at_589_nm": 0.669, "abbe_number": null, "onset_of_direct_absorption_at_1_per_μm_eV": 2.49, "onset_above_band_gap_eV": 0.01, "onset_of_direct_absorption_at_10_per_μm_eV": 2.58, "direct_absorption_at_589_nm_per_μm": 0, "efficiency_of_an_ideal_solar_cell_0.5_μm_thick_by_direct_absorption_percent": 12.6}, "ground_state": {"method": "r²SCAN+rVV10", "program": "dft", "energy_above_hull_meV_per_atom": 310, "magnetic_order": "none"}, "notes_on_the_results": {"notes": ["Every transition is moved up by 0.68 eV, which makes the least direct gap 2.49 eV, as in HSE06. That is also its band gap, to within 0.02 eV.", "The transition across r²SCAN+rVV10's least direct gap, at Γ, is weak: its Kane energy 2|p|²/m is 0.37 eV, as a mean over polarisations. That is summed over the 2 transitions within about 0.03 eV of the lowest. The first transition at that point whose mean Kane energy is 1 eV or more lies 0.10 eV higher. But absorption is strong just above that gap, so the transition across the least direct gap doesn't describe the edge.", "The polarisations' onsets lie close together: their spread, from where one reaches 1 per μm to where all do, is 0.07 eV.", "Up to 9 eV, the mean ε₂, smoothed by 0.1 eV, has 5 peaks, of which the lowest in energy and the most prominent are 4.0 at 2.8 eV, 3.3 at 5.3 eV, 2.5 at 6.4 eV and 2.4 at 7.4 eV.", "The mean index rises by 0.6720 from 656 to 486 nm, for an Abbe number of 1.7, which doesn't count, since the crystal absorbs at or near those wavelengths.", "Sunlight (AM1.5G) offers 6.4 mA/cm² above the band gap of 2.48 eV, of which a film 500 nm thick on a mirror, with no reflection at its front, absorbs 6.3. With only the radiative loss of a perfect absorber with that gap, a film's efficiency would be 12.6%.", "The remaining notes are on the crystal's structure and ground state.", "Its volume ends 6% smaller than in the measured structure from which it began. The calculation leaves out thermal and zero-point expansion.", "In our tests on crystals of molecules, so narrow a gap in r²SCAN+rVV10 was typically 25 to 40% narrower than HSE06's, which may itself be too narrow."]}, "run_times": {"this_property": ["HSE06 single point with band energies (62 atoms, 24 k-points, bands at 2 k-points): 86 s on 32 vCPUs (Intel Xeon).", "r²SCAN+rVV10 single point with independent-particle optics (62 atoms, 30 k-points, 250 bands, k·p interpolation between the k-points): 48 s on 16 vCPUs (AMD EPYC).", "r²SCAN+rVV10 single point with independent-particle optics (62 atoms, 30 k-points, 1 k-point for the optics, 80 empty bands): 31 s on 16 vCPUs (AMD EPYC).", "Together these used 67 vCPU-minutes."]}}